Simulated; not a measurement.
{"material": "P2₁/m Nb₂Se₃(10-1) on P2₁/m TaSe₃(001)", "family": "joints between two conductors", "design": {"substrate": "TaSe3", "film": "Nb2Se3", "fit": 1}, "method": "One abrupt interface between two stoichiometric slabs in vacuum, at 0 K, with the film strained to the substrate. Each crystal was relaxed beforehand in r²SCAN+rVV10 in VASP. The learned potential PET-MAD ranked its faces and endings, and with D3 chose the arrangement, and but for a ferromagnet set the film's thinning and inner displacements and each slab's far face, which DFT holds as they are. r²SCAN+rVV10 in our DFT code (PAW, 480 eV, dipole correction) relaxed up to 6 Å on each side of the interface, and the same atoms of each slab alone, for up to three pairs of endings. The values are those of the pair with the highest work of separation less what its two cuts cost in the potential.", "check_against_measurements": {"summary": "The works were compared with published values for 30 pairs. The 6 pairs of solid elements, whose values rest on estimated surface energies, were 0.27 J/m² off (root mean square), but the 24 of a metal on a carbide, nitride or boride, mostly measured as liquid drops and then raised by 28% (the median by which the solid metals' calculated surface energies exceed their liquids' measured surface tensions), were 1.3 J/m² too high on average, and their differences hardly beat predicting none (1.15 against 1.26 J/m²). The work functions of 41 faces, nearly all of elements, were 0.31 eV off, and 0.11 eV too low on average. Works between other compounds, and the distance, are unchecked. About a fifth of the library was added after this comparison: most of its magnets, ordered alloys and semimetals, every crystal of over 24 atoms, and those with Pr, Nd or a noble gas.", "properties": {"work of separation": {"bar": "missed, with an error in a change of 1.18 J/m², against a bar of 0.45 and 1.44 for predicting no change", "least_change_taken_as_resolved": "1.45 J/m²"}, "contact potential": {"bar": "missed, with an error in a change of 0.41 eV, against a bar of 0.30 and 0.82 for predicting no change", "least_change_taken_as_resolved": "0.45 eV"}}}, "warnings": ["Nothing tests whether the two crystals would react, or whether this interface could be grown. Other faces, endings or oxygen contents can give very different values."], "substrate": {"formula": "TaSe3", "space_group": "P2_1/m", "lattice_lengths_A": [9.876, 3.516, 10.539], "face": "(001)", "cells_in_the_ending": 1, "outer_planes_before_relaxing": "Se, Se₂ at 0.6 Å, Ta at 1.1 Å, Ta at 2.5 Å", "bare_work_function_eV": 5.6}, "film": {"formula": "Nb2Se3", "space_group": "P2_1/m", "lattice_lengths_A": [6.554, 3.453, 9.237], "face": "(10-1)", "cells_in_the_ending": 1, "outer_planes_before_relaxing": "Se₂, NbSe at 0.6 Å, Nb₂ at 1.8 Å, NbSe at 3.1 Å", "bare_work_function_eV": 4.83}, "fit": "1 cell of Nb₂Se₃(10-1) on 1 of TaSe₃(001), with [010] along [010], in 34.7 Å² and 52 atoms; the film is strained by +1.8% and −0.9% in the plane and −0.1% along its normal", "values": {"work_of_separation_J_per_m2": 0.63, "shortest_distance_across_A": 2.85, "contact_potential_eV": -0.77}, "standard_errors": {}, "definitions": {"work_of_separation_J_per_m2": "The energy to part the interface into two relaxed slabs, with the film still strained.", "shortest_distance_across_A": "The shortest distance between an atom of the substrate and one of the film.", "contact_potential_eV": "The film's work function less the substrate's, on the bare faces that join."}, "search": ["the learned potential PET-MAD, with D3's dispersion, relaxed 32 placings, and has a work of separation of 0.69 J/m² for this one", "TaSe₃ ends, before relaxing and in one cell of its face, in Se, Se₂ at 0.6 Å, Ta at 1.1 Å, Ta at 2.5 Å", "Nb₂Se₃ ends, before relaxing and in one cell of its face, in Se₂, NbSe at 0.6 Å, Nb₂ at 1.8 Å, NbSe at 3.1 Å"], "other_endings": [], "bonding": "shortest distance across 2.85 Å (Nb–Se, the film's atom first); contacts within 1.17 times their covalent radii and 0.7 Å of both atoms' shortest: Nb–Se 2.9 per nm² at 2.85 Å", "structure": {"cell_A": [[3.516, 0.0, 0.0], [0.0, 9.876, 0.0], [0.0, 0.0, 44.8]], "symbols": "Se Se Se Ta Ta Se Se Se Se Se Se Ta Ta Se Se Se Se Se Se Ta Ta Se Se Se Se Se Se Ta Ta Se Se Se Se Se Se Nb Nb Nb Nb Se Se Se Se Se Se Nb Nb Nb Nb Se Se Se", "substrate_atoms": 32, "positions_from_the_learned_potential_A": [[2.63, 9.42, 7.12], [2.63, 6.3, 7.81], [0.88, 3.51, 8.06], [0.88, 8.17, 8.52], [2.64, 4.4, 9.8], [2.64, 9.16, 10.2], [0.88, 2.49, 10.35], [0.88, 6.25, 10.51], [2.64, 4.48, 12.55], [2.64, 8.24, 12.65], [0.88, 1.61, 12.92], [0.88, 6.35, 13.25], [2.64, 2.58, 14.63], [2.64, 7.17, 14.99], [0.88, 4.47, 15.24], [0.88, 0.93, 15.72], [2.64, 2.91, 17.44], [2.64, 9.25, 17.91], [0.88, 6.55, 18.16], [0.88, 1.26, 18.52], [2.64, 7.37, 19.91], [2.64, 2.24, 20.23], [0.88, 5.48, 20.51], [0.88, 9.24, 20.61], [2.63, 7.49, 22.64], [2.63, 1.35, 22.79], [0.87, 4.55, 23.0], [0.88, 9.33, 23.36], [2.63, 5.58, 24.63], [2.63, 0.36, 25.09], [0.87, 7.42, 25.32], [0.87, 4.33, 26.11], [0.86, 0.33, 37.55], [2.61, 3.59, 37.68], [0.85, 6.56, 37.2], [2.61, 8.37, 36.73], [2.61, 1.71, 35.98], [0.86, 4.12, 35.86], [0.86, 7.32, 34.68], [2.62, 9.19, 34.39], [0.86, 2.23, 34.2], [2.62, 5.34, 34.03], [0.86, 7.45, 31.75], [2.62, 0.72, 31.65], [0.86, 3.63, 31.36], [2.62, 5.47, 31.08], [2.61, 8.72, 29.96], [0.86, 1.25, 29.88], [0.86, 4.49, 28.97], [2.62, 6.34, 28.65], [0.86, 9.27, 28.16], [2.62, 2.53, 28.31]], "relaxed_positions_A": [[2.63, 9.42, 7.12], [2.63, 6.3, 7.81], [0.88, 3.51, 8.06], [0.88, 8.17, 8.52], [2.64, 4.4, 9.8], [2.64, 9.16, 10.2], [0.88, 2.49, 10.35], [0.88, 6.25, 10.51], [2.64, 4.48, 12.55], [2.64, 8.24, 12.65], [0.88, 1.61, 12.92], [0.88, 6.35, 13.25], [2.64, 2.58, 14.63], [2.64, 7.17, 14.99], [0.88, 4.47, 15.24], [0.88, 0.93, 15.72], [2.64, 2.91, 17.44], [2.64, 9.25, 17.91], [0.88, 6.55, 18.16], [0.88, 1.26, 18.52], [2.64, 7.37, 19.91], [2.64, 2.24, 20.23], [0.88, 5.48, 20.51], [0.88, 9.24, 20.61], [2.64, 7.51, 22.65], [2.64, 1.36, 22.74], [0.88, 4.58, 23.01], [0.88, 9.36, 23.38], [2.63, 5.59, 24.66], [2.64, 0.32, 25.13], [0.88, 7.43, 25.33], [0.87, 4.31, 26.11], [0.87, 0.35, 37.6], [2.62, 3.62, 37.73], [0.86, 6.58, 37.25], [2.62, 8.39, 36.78], [2.62, 1.74, 36.03], [0.86, 4.15, 35.91], [0.87, 7.35, 34.73], [2.62, 9.22, 34.44], [0.86, 2.25, 34.25], [2.62, 5.36, 34.08], [0.87, 7.42, 31.78], [2.63, 0.68, 31.65], [0.87, 3.64, 31.4], [2.63, 5.47, 31.08], [2.63, 8.62, 30.03], [0.87, 1.32, 29.9], [0.87, 4.46, 28.96], [2.63, 6.31, 28.62], [0.87, 9.29, 28.25], [2.63, 2.51, 28.28]], "largest_force_eV_per_A": 0.043}, "run_times": ["structure search with the learned potential PET-MAD and D3 (52 atoms): 123 s on 16 vCPUs (Intel Xeon).", "r²SCAN+rVV10 relaxation of a slab in our DFT code, 3 runs (20 to 52 atoms): 30 to 162 s each on 16 vCPUs (AMD EPYC, Intel Xeon).", "r²SCAN+rVV10 single point of a slab in our DFT code, 3 runs (20 to 52 atoms): 18 to 115 s each on 16 vCPUs (AMD EPYC)."]}